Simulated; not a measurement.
{"formula": "CoPd2Ag", "space_group": "P4/mmm", "property": "plasma frequency and Fermi velocity", "method": {"name": "r²SCAN", "program": "The DFT code and BoltzTraP2 26.3.1", "known_error": "In our tests on 28 metals, its plasma frequencies missed the measured ones by 13% in the median and were mostly too high, most of all in the magnets Fe and FeSn, at 1.7 and 2.6 times the measured."}, "notes": ["BoltzTraP2 interpolated the bands from 429 irreducible k-points. The sums over the Fermi surface are at 300 K, without spin–orbit coupling. The plasma frequency is Drude's, unscreened. All electrons are taken to have one mean free path λ, which isn't calculated. Correlations that make electrons heavier are left out.", "These are the figures of the magnetic order that is given, and can change much with that order.", "The remaining notes are on the crystal's structure and ground state.", "r²SCAN puts the magnetic metals Cr, Fe and Co too low in energy beside many of their compounds, so one that has been made can seem unstable, most of all where that element is among its competing phases.", "r²SCAN can give a metal moments that are too large, or that the real one lacks, and can choose the wrong order."], "caution": "The crystal's structure or ground state is in some doubt; see the notes after the results.", "values": {"plasma_frequency_eV": 4.69, "rms_fermi_velocity_1e5_m_per_s": 4.26, "resistivity_times_mean_free_path_1e-16_ohm_m2": 11.4, "lowest_plasma_frequency_eV": 3.26, "highest_plasma_frequency_eV": 5.26, "resistivity_times_mean_free_path_along_best_axis_1e-16_ohm_m2": 9.17, "resistivity_times_mean_free_path_along_worst_axis_1e-16_ohm_m2": 22.0}, "structure": {"cell": {"a": 2.804, "c": 7.49}, "sites": [["Co", "1a", 0, 0, 0], ["Pd", "2h", 0.5, 0.5, 0.2233], ["Ag", "1b", 0, 0, 0.5]], "relaxed_in": "r²SCAN", "starting_structure": "a calculated one from the Alexandria database"}, "ground_state": {"method": "r²SCAN", "program": "dft", "energy_above_hull_meV_per_atom": 36, "magnetic_order": "antiferromagnetic", "kind_of_order_is_decided_in_this_method": false}, "notes_on_the_results": {"notes": ["The plasma frequency is 5.26 eV in the ab plane and 3.26 along c, with a root mean square of 4.69. On their own k-mesh, these sums have 0.68 states per eV and atom at the Fermi level.", "The resistivity times λ is 9.17 × 10⁻¹⁶ Ω m² in the ab plane and 22.0 along c, with a harmonic mean of 11.4.", "The remaining notes are on the crystal's structure and ground state.", "The magnetic order is undecided, since the lowest states are too close to rank with confidence."]}, "run_times": {"this_property": ["r²SCAN single point with band energies, 5 runs (8 atoms, 1,734 k-points, spin-polarised): from 24 s (bands at 77 k-points) to 39 s (bands at 320 k-points) on 16 vCPUs (AMD EPYC), summing to 2.7 min.", "BoltzTraP2, band interpolation and Boltzmann transport, 3 runs (8 atoms, 26 bands): from 13 s (77 irreducible k-points) to 23 s (429 irreducible k-points) on 4 vCPUs (AMD EPYC), summing to 52 s.", "Together these used 47 vCPU-minutes."]}}